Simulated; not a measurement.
{"formula": "Zr6PdAl", "space_group": "I4/mmm", "property": "relaxed structure and formation energy", "method": {"name": "r²SCAN", "program": "dft", "known_error": "On alloys and other crystals with few anions or none in our tests, it missed measured formation enthalpies by 0.05 eV per atom and volumes by 1.5% on average. Its competing phases and elements may have used any of our builds. Put on one zero, their energies agreed within 0.13 meV per atom in nine of ten, but about one magnetic run in fifty ended in another state."}, "notes": ["A learned potential took the relaxation's first steps, and DFT finished it. No distortion of lower symmetry was looked for, except any that an order of spins or orbitals brings, so the crystal may be unstable against one.", "The hull is built from a list of measured and predicted phases of these elements, in the same method. Most of those were relaxed by a learned potential and then loosely by DFT, which in a few left the potential's cell as it was.", "In our tests the cohesive energies of 22 transition metals missed by 0.4 eV per atom on average, and a compound carries its elements' errors in proportion.", "The states at the Fermi level are averaged over about 0.1 eV.", "A label such as Zr1 counts that element's sites, in the structure's order.", "The formation energy is relative to ω-Zr (lower in r²SCAN than its usual form), fcc Pd (ferromagnetic in r²SCAN, unlike the real metal; the moments lower that metal by about 10 meV per Pd atom) and fcc Al.", "Our list of phases has no other structure of this formula, so none was compared."], "structure": {"cell": {"a": 4.472, "c": 16.962}, "sites": [["Zr", "4e", 0, 0, 0.2494], ["Zr", "8g", 0, 0.5, 0.1152], ["Pd", "2a", 0, 0, 0], ["Al", "2b", 0, 0, 0.5]], "relaxed_in": "r²SCAN", "before_relaxation": {"source": "a calculated one from the Alexandria database", "space_group": "I4/mmm", "cell": {"a": 4.481, "c": 16.959}, "sites": [["Zr", "4e", 0, 0, 0.2492], ["Zr", "8g", 0, 0.5, 0.1159], ["Pd", "2a", 0, 0, 0], ["Al", "2b", 0, 0, 0.5]]}}, "values": {"formation_energy_eV_per_atom": -0.251, "energy_above_hull_meV_per_atom": 88, "cohesive_energy_eV_per_atom": 5.48, "band_gap_eV": 0.0, "states_at_fermi_level_per_eV_per_atom": 0.88, "unenhanced_sommerfeld_coefficient_mJ_per_K2_per_mol_of_atoms": 2.07, "density_g_per_cm3": 6.66, "volume_Å3_per_atom": 21.21, "magnetic_order": "none", "dimensions_of_bonding": 3, "is_polar": false, "nearest_neighbours_Å": {"Zr–Al": 2.97, "Zr–Pd": 2.97, "Zr–Zr": 3.16}, "neighbours": {"Zr1": "12 Zr (4 at 3.16, 4 at 3.19 and 4 at 3.21 Å) [cuboctahedron]", "Zr2": "2 Pd at 2.97 Å, 2 Al at 2.97 Å and 8 Zr (4 at 3.16, 2 at 3.19 and 2 at 3.21 Å) [cuboctahedron]", "Pd": "8 Zr at 2.97 Å and 4 Al at 3.16 Å [cuboctahedron]", "Al": "8 Zr at 2.97 Å and 4 Pd at 3.16 Å [cuboctahedron]"}, "lowest_mixture_of_other_formulas": [{"formula": "Zr3Al", "space_group": "Pm-3m", "share_of_atoms": 0.5, "formation_energy_eV_per_atom": -0.309, "structure_is_from": "the Materials Project"}, {"formula": "Zr2Pd", "space_group": "I4/mmm", "share_of_atoms": 0.375, "formation_energy_eV_per_atom": -0.49, "structure_is_from": "the Materials Project"}, {"formula": "Zr", "share_of_atoms": 0.125}], "energy_above_that_mixture_meV_per_atom": 88}, "notes_on_the_results": {"notes": ["No lower state came from starting with parallel or opposed spins."]}, "run_times": {"relaxation_and_ground_state": ["The learned potential PET-MAD, first guess at the structure, which DFT may not use (8 atoms): 15 s on 4 vCPUs (AMD EPYC).", "r²SCAN single point, 16 runs: from 6 s (8 atoms, 243 k-points, light settings) to 32 s (16 atoms, 128 k-points, spin-polarised, light settings) on 4 vCPUs (AMD EPYC), summing to 4.1 min.", "r²SCAN single point (16 atoms, 128 k-points, spin-polarised, light settings): 18 s on 16 vCPUs (AMD EPYC).", "r²SCAN relaxation (8 atoms, 243 k-points, 4 steps): 19 s on 4 vCPUs (AMD EPYC).", "r²SCAN single point with band energies (8 atoms, 243 k-points, bands at 157 k-points): 8 s on 16 vCPUs (AMD EPYC).", "Together these used 26 vCPU-minutes."]}}